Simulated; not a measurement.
{"formula": "MnGeO2", "space_group": "P2_1", "property": "relaxed structure and formation energy", "method": {"name": "r²SCAN+U+rVV10 (U = 1.7 eV on Mn)", "program": "dft", "known_error": "On oxides and halides with a U in our tests, it missed measured formation enthalpies by 0.03 eV per atom and volumes by 2% on average. Its competing phases and elements may have used any of our builds. Put on one zero, their energies agreed within 0.13 meV per atom in nine of ten, but about one magnetic run in fifty ended in another state."}, "notes": ["A learned potential took the relaxation's first steps, and DFT finished it. No distortion of lower symmetry was looked for, except any that an order of spins or orbitals brings, so the crystal may be unstable against one.", "The hull is built from a list of measured and predicted phases of these elements, in the same method. Most of those were relaxed by a learned potential and then loosely by DFT, which in a few left the potential's cell as it was.", "The energies of the metals with a U, and of O₂, F₂ and Cl₂, each have a shift that is fitted to measured formation enthalpies.", "A label such as O1 counts that element's sites, in the structure's order.", "The formation energy is relative to Mn's fitted energy, diamond Ge and O₂'s fitted energy.", "Its gap is called direct or indirect in the zone of the magnetic cell, which is twice as large as the crystal's primitive cell and folds its bands.", "In our tests on oxides, the gap in r²SCAN with a U missed measured ones by 0.5 eV on average, and was about as often too wide as too narrow.", "r²SCAN+U+rVV10 can choose the wrong magnetic order, or give one to a crystal that really has none."], "caution": "Some of these results are doubtful; see the notes after them.", "structure": {"cell": {"a": 3, "b": 4.663, "c": 7.418, "beta": 90.07}, "sites": [["Mn", "2a", 0.2473, 0, 0.3457], ["Ge", "2a", 0.2493, 0.0314, 0.7955], ["O", "2a", 0.2495, 0.787, 0.5918], ["O", "2a", 0.2506, 0.3343, 0.1129]], "relaxed_in": "r²SCAN+U+rVV10 (U = 1.7 eV on Mn)", "before_relaxation": {"source": "a calculated one from the Alexandria database", "space_group": "Cmc2_1", "cell": {"a": 3.114, "b": 15.582, "c": 4.86}, "sites": [["Mn", "4a", 0, 0.1747, 0], ["Ge", "4a", 0, 0.3892, 0.0074], ["O", "4a", 0, 0.07, 0.3129], ["O", "4a", 0, 0.29, 0.7765]]}}, "values": {"formation_energy_eV_per_atom": -1.559, "energy_above_hull_meV_per_atom": 197, "band_gap_eV": 1.67, "gap_is_direct": false, "least_direct_gap_eV": 2.01, "density_g_per_cm3": 5.11, "volume_Å3_per_atom": 12.97, "magnetic_order": "antiferromagnetic", "kind_of_order_is_decided_in_this_method": true, "net_moment_μB_per_formula_unit": 0.0, "dimensions_of_bonding": 2, "is_polar": true, "nearest_neighbours_Å": {"Ge–O": 1.89, "Mn–O": 2.06}, "neighbours": {"Mn": "4 O at 2.06 to 2.33 Å, 2 Ge at 2.84 and 2.86 Å and 2 Mn at 3.00 Å", "Ge": "3 O at 1.89 Å and 2 Mn at 2.84 and 2.86 Å [GeO₃, with angles of 90 and 105°]", "O1": "1 Ge at 1.89 Å and 3 Mn (1 at 2.06, 1 at 2.07 and 1 at 2.08 Å)", "O2": "2 Ge at 1.89 Å (105° apart) and 1 Mn at 2.33 Å"}, "shortest_distances_of_other_pairs_Å": {"Ge–Ge": 3.0}, "lowest_mixture_of_other_formulas": [{"formula": "Mn2GeO4", "space_group": "Imma", "share_of_atoms": 0.875, "formation_energy_eV_per_atom": -2.007, "structure_is_from": "the Materials Project"}, {"formula": "Ge", "share_of_atoms": 0.125}], "energy_above_that_mixture_meV_per_atom": 197}, "notes_on_the_results": {"notes": ["In a separate calculation of its elastic constants at 0 K, a strain lowered the structure's energy, so it came out mechanically unstable. These values are for it undistorted.", "The crystal's structure is within 0.1 Å of space group Pmn2_1.", "The crystal's relaxation began in space group Cmc2_1 with 8 atoms in the primitive cell, and didn't keep that symmetry.", "Through its 4 O, Mn shares edges with 2 Ge, and corners with 6 Mn (Mn–O–Mn 93 to 121°) and 1 Ge. Through its 3 O, Ge shares edges with 2 Mn, and corners with 1 Mn and 2 Ge (Ge–O–Ge 105°).", "The strongest bonds, judged by their lengths, form layers, and the shortest contact between those is Ge–O at 2.75 Å.", "No other structure of this formula was found to lie lower.", "Occupations of the d shells' natural orbitals, out of 1 for each spin, with U = 1.7 eV on Mn: Mn, majority 1.00, 0.99 × 2, 0.98, 0.97 and minority 0.12, 0.11, 0.05, 0.03 × 2."]}, "run_times": {"relaxation_and_ground_state": ["The learned potential PET-OMat, first guess at the structure, which DFT may not use (8 atoms): 8 s on 4 vCPUs (AMD EPYC).", "r²SCAN+U+rVV10 single point, 13 runs (spin-polarised): from 7 s (8 atoms, 135 k-points) to 16 s (8 atoms, 192 k-points, light settings) on 4 vCPUs (AMD EPYC), summing to 2.1 min.", "r²SCAN+U+rVV10 single point, 3 runs (spin-polarised, light settings): from 6 s (16 atoms, 30 k-points) to 18 s (32 atoms, 48 k-points) on 16 vCPUs (AMD EPYC), summing to 33 s.", "r²SCAN+U+rVV10 relaxation, 7 runs (spin-polarised): from 11 s (16 atoms, 50 k-points, 3 steps) to 26 s (16 atoms, 200 k-points, 2 steps) on 16 vCPUs (AMD EPYC), summing to 2.2 min.", "r²SCAN+U+rVV10 single point with band energies, 3 runs (16 atoms, 200 k-points, spin-polarised): from 21 s (bands at 15 k-points) to 40 s (bands at 121 k-points) on 16 vCPUs (AMD EPYC), summing to 87 s.", "Together these used 77 vCPU-minutes."]}}